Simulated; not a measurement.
{"subject": "Diffusion of one Pb adatom on Cu(100)", "series": ["Adatoms on Cu(100), in which the adatom changes", "Pb adatoms on metals' fcc (100) faces, in which the substrate's metal changes"], "substrate": "The cell has Cu₈₀ and one adatom, in 10.07 × 10.07 Å at 90°, and is 22.6 Å high. It was cut from the fcc crystal (a = 3.561 Å in r²SCAN+rVV10), with close-packed rows along x, and its lowest 32 atoms are held. The clean slab was relaxed in each semilocal method, also from one random shake, which found nothing lower by over 0.02 eV. No other reconstruction was tried, whatever the real face does.", "method": {"r²SCAN+rVV10": "Plane-wave PAW in the DFT code, with a cutoff of 450 eV (the middle of a smooth one), 3 × 3 k-points centred on Γ, Gaussian smearing of 0.15 eV extrapolated to zero, and a dipole correction. Sites and saddles were run without spin, unless a test of each found a lower magnetic state. Each site and saddle is converged to 0.03 eV/Å on DFT's own forces, and each saddle's DFT curvature along its path is negative or nearly zero, unless a doubt says otherwise. Forces had an SCF tolerance of 1e-6 eV an atom, which is looser than the default. Each energy had the default, and the program's search for lower electronic states.", "PBEsol": "Converged in the same way at its own lattice constant (+0.1%), with a cutoff of 420 eV. Its points began at r²SCAN+rVV10's, and it had no search of its own for other sites or paths.", "RPBE": "Converged in the same way at its own lattice constant (+3.2%), with a cutoff of 420 eV. Its points began at r²SCAN+rVV10's, and it had no search of its own for other sites or paths.", "search": "The learned potential PET-MAD-S v1.6.0 and then PET-OMAD-S v1.0.0, corrected to this case's 13 r²SCAN+rVV10 points, proposed the structures. From 5 unlike places it found 1 site and traced 1 path between sites, and 2 exchanges with one surface atom, of which DFT followed the lowest if it came within about 0.6 eV of the hops. Every energy here is DFT's, but which sites a saddle joins, and the stability of each point in other directions, rest on that corrected potential. An exchange that DFT didn't follow can still end far below the adatom's lowest site.", "left_out": "The energies have no zero-point or thermal part, and no spin–orbit coupling. The cell is neutral, and the surface has no defects but those named."}, "known_errors": ["Against 87 measured barriers on flat faces, mostly of metals, r²SCAN+rVV10's median error is 26% (0.08 eV), more often too high than too low, which misses our mark of 20%. Between cases that share an adatom or a substrate and differ by over 0.1 eV, it has the right order in 169 of 186 pairs, with a mean error of 47% of the mean difference. The measurements have errors too, and those of different laboratories sometimes differ severalfold. On the 67 that all three have, the median errors are 25% in r²SCAN+rVV10, 26% in PBEsol and 19% in RPBE.", "Against 26 measured adsorption energies of metal atoms, nearly all on metals, r²SCAN+rVV10's median error is 26% (0.53 eV; always guessing the measured median gives 15%), and it binds too strongly in 21. That misses our mark of 10%.", "A harder search from other starts, begun on another potential, was made for 24 random cases of this sort. It changed none of 31 barriers by over 0.03 eV, and 2 more had a value in only one of the searches. Rearranged structures are only met by chance, and it met one over 0.1 eV below the usual search's lowest in 1 of those cases. In one its lowest site was 1.6 eV (20%) higher.", "In 15 random cases on flat metals, two more layers with a finer k-mesh and more vacuum changed barriers by a mean of 0.01 eV (2% of their mean size) and at most 0.03 eV, and adsorption energies by a mean of 0.04 eV (1% or less of their mean size) and at most 0.14 eV. In 1 case the larger cell gave no barrier. In one more the two cells' lowest sites were unlike structures, 2.8 eV apart.", "In 11 random cases on flat metals, a wider cell changed barriers by a mean of 0.01 eV (3% of their mean size) and at most 0.07 eV, and adsorption energies by a mean of 0.04 eV (1% of their mean size) and at most 0.11 eV. In one more the two cells' lowest sites were unlike structures, 1.1 eV apart."], "meanings": "An adsorption energy is from the clean slab and the free atom, and is negative where the atom binds. A barrier for hopping is the highest saddle on the lowest route that was found from the adatom's lowest site to a copy of it, less that site's energy. A structure counts as rearranged, and not as a site, if an atom of the slab has left its place, or if the adatom lies over 2 Å below where it would touch the slab from above (by covalent radii).", "energies_eV": {"barrier for hopping, in the easiest direction": {"r²SCAN+rVV10": 0.367, "PBEsol": 0.37, "RPBE": 0.309}, "adsorption energy": {"r²SCAN+rVV10": -3.653, "PBEsol": -3.8, "RPBE": -2.861}}, "agreement_between_methods": ["The barrier for hopping spans 0.061 eV among these 3 methods, or 17% of their mean size.", "The adsorption energy spans 0.939 eV among these 3 methods, or 27% of their mean size.", "They agree on the sign of each energy that more than one of them gives."], "rates_per_second": {"about": "At 25, 100, 250 and 400 °C, for crossing one copy of that saddle from the site that its barrier counts from, by transition-state theory with no tunnelling or recrossing. Every method takes r²SCAN+rVV10's prefactors, which treat the adatom alone, on a held slab, as a quantum harmonic oscillator. The prefactors haven't been checked against measurements, and an error of 0.1 eV in a barrier changes a rate 49-fold at 25 °C and 5.6-fold at 400 °C.", "hopping, in the easiest direction": {"prefactor": "1.4e12, 1.4e12, 1.4e12, 1.4e12 (from vibrations of 1.6, 1.6 and 2.9 THz at the site, and 1.6 and 3.2 THz across the saddle)", "r²SCAN+rVV10": "8.9e5, 1.6e7, 4.1e8, 2.5e9", "PBEsol": "7.9e5, 1.4e7, 3.9e8, 2.4e9", "RPBE": "8.5e6, 9.6e7, 1.5e9, 6.9e9", "fastest_over_slowest": "11, 6.7, 3.9, 2.9"}}, "routes_in_r²SCAN+rVV10": {"barrier for hopping, in the easiest direction": "Routes of this height span the whole plane. On the corrected potential one of them has 1 move, of 2.5 Å, and advances by (0.0, 2.5) Å."}, "sites_and_saddles_in_r²SCAN+rVV10": {"lowest site": {"place": "a fourfold hollow", "nearest_neighbours_A": "4 Cu at 2.68", "height_over_the_clean_slab's_outermost_atom_A": 1.98, "most_displaced_atom_of_the_slab": "Cu, by 0.05 Å", "adatom's_Bader_charge_e": 0.28, "adatom's_Hirshfeld_moment_muB": 0.0, "change_in_the_work_function_eV": -0.21, "atoms_around_the_adatom_A": "Pb 0.00 0.00 0.00; Cu 1.28 -1.29 -1.97; Cu 1.28 1.29 -1.97; Cu -1.30 -1.29 -1.97; Cu -1.30 1.29 -1.97; Cu -0.01 0.00 -3.72"}, "saddle of the hop": {"energy_over_the_lowest_site_eV": 0.367, "place": "a bridge", "nearest_neighbours_A": "2 Cu at 2.55", "height_over_the_clean_slab's_outermost_atom_A": 2.1, "most_displaced_atom_of_the_slab": "Cu, by 0.10 Å", "adatom's_Bader_charge_e": 0.33, "adatom's_Hirshfeld_moment_muB": 0.0, "change_in_the_work_function_eV": -0.31, "adatom's_rough_share_of_the_motion_along_the_path": 0.95, "atoms_around_the_adatom_A": "Pb 0.00 0.00 0.00; Cu -1.32 0.00 -2.18; Cu 1.33 0.00 -2.18; Cu -1.25 -2.48 -2.06; Cu 1.25 2.48 -2.06; Cu -1.25 2.48 -2.06; Cu 1.26 -2.48 -2.06; Cu 0.00 1.27 -3.86; Cu 0.00 -1.27 -3.86"}}, "clean_surface": {"work_function_eV": {"r²SCAN+rVV10": 4.6, "PBEsol": 4.63, "RPBE": 4.31}, "top_layer's_d_band_centre_from_the_Fermi_level_eV": {"r²SCAN+rVV10": {"Cu": -2.51}}}, "free_atom": {"moment_muB": {"r²SCAN+rVV10": 2.0, "PBEsol": 2.0, "RPBE": 2.0}, "has_fractional_occupations_in": ["PBEsol"]}, "run_times": ["r²SCAN+rVV10 relaxation of a bulk metal in the DFT code (1 atoms): 8 s on 8 vCPUs (AMD EPYC).", "r²SCAN+rVV10 relaxation of a clean slab (80 atoms): 375 s on 16 vCPUs (AMD EPYC).", "search for sites and paths on the learned potential PET-MAD-S v1.6.0 (81 atoms): 151 s on 8 vCPUs (AMD EPYC).", "r²SCAN+rVV10 single points that steer the search in the DFT code, 2 runs (81 atoms): 9 to 17 s each on one H100.", "search for sites and paths on the learned potential PET-OMAD-S v1.0.0, corrected to the DFT points so far, 2 runs (81 atoms): 187 to 309 s each on 8 vCPUs (AMD EPYC).", "r²SCAN+rVV10 points that settle a minimum, and its search for lower states, in the DFT code (81 atoms): 80 s on one H100.", "r²SCAN+rVV10 points that settle a saddle, and its search for lower states, in the DFT code (81 atoms): 38 s on one H100.", "r²SCAN+rVV10 single point of a clean slab, with the search for lower states, in the DFT code (80 atoms): 395 s on 16 vCPUs (AMD EPYC).", "r²SCAN+rVV10 states of a free atom in the DFT code (1 atoms): 122 s on 8 vCPUs (AMD EPYC).", "r²SCAN+rVV10 single points for the adatom's vibrations in the DFT code, 2 runs (81 atoms): 24 to 28 s each on one H100.", "PBEsol relaxation of a bulk metal in the DFT code (1 atoms): 7 s on 8 vCPUs (AMD EPYC).", "PBEsol relaxation of a clean slab, 2 runs (80 atoms): 21 to 191 s each on 16 vCPUs (AMD EPYC).", "PBEsol single point of a clean slab, with the search for lower states, in the DFT code (80 atoms): 195 s on 16 vCPUs (AMD EPYC).", "PBEsol states of a free atom in the DFT code (1 atoms): 67 s on 8 vCPUs (AMD EPYC).", "PBEsol points that settle a minimum, and its search for lower states, in the DFT code (81 atoms): 55 s on one H100.", "PBEsol points that settle a saddle, and its search for lower states, in the DFT code (81 atoms): 26 s on one H100.", "RPBE relaxation of a bulk metal in the DFT code (1 atoms): 6 s on 8 vCPUs (AMD EPYC).", "RPBE relaxation of a clean slab, 2 runs (80 atoms): 19 to 221 s each on 16 vCPUs (AMD EPYC).", "RPBE single point of a clean slab, with the search for lower states, in the DFT code (80 atoms): 235 s on 16 vCPUs (AMD EPYC).", "RPBE states of a free atom in the DFT code (1 atoms): 34 s on 8 vCPUs (AMD EPYC).", "RPBE points that settle a minimum, and its search for lower states, in the DFT code (81 atoms): 62 s on one H100.", "RPBE points that settle a saddle, and its search for lower states, in the DFT code (81 atoms): 28 s on one H100."]}